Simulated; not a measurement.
{"formula": "Fe3O4", "space_group": "Fd-3m", "property": "the optical frequencies, with the atoms that move in each", "method": {"name": "lattice dynamics at Γ, starting from the crystal as relaxed in optB86b-vdW", "program": "VASP 6.6.1", "run_in": "optB86b-vdW", "as_run": ["VASP calculated the vibrations at Γ from displacements in optB86b-vdW, for the relaxed crystal, in its magnetic order."], "in_general": "The harmonic frequencies at the zone centre of the primitive cell are calculated in the ground state's own method and magnetic order, for a metal or an insulator. They leave out the longitudinal shift, anharmonicity and the rest of the zone, so they can't show that a crystal is stable. Against 15 or more crystals' measurements, r²SCAN's and HSE06's highest frequency was typically 2 or 3% off, more if soft. Our DFT code gives the force constants, or VASP the forces on displaced atoms, from which our own scripts take them. The scripts impose the crystal's symmetry and the acoustic sum rule, and find the modes.", "caveats": ["The ground state's runs didn't search the filling of the open d or f shell, so a state of lower energy, perhaps with a gap, may have been missed."]}, "notes": ["VASP calculated the vibrations at Γ from displacements in optB86b-vdW, for the relaxed crystal, in its magnetic order."], "values": {"lowest_optical_vibration_at_Γ_in_cm⁻¹": 138, "highest_vibration_at_Γ_without_the_longitudinal_shift_in_cm⁻¹": 618}, "structure": {"origin_choice": 2, "cell": {"a": 8.322}, "sites": [["Fe", "8a", 0.125, 0.125, 0.125], ["Fe", "16d", 0.5, 0.5, 0.5], ["O", "32e", 0.2545, 0.2545, 0.2545]], "relaxed_in": "optB86b-vdW", "starting_structure": "a measured one from the Crystallography Open Database"}, "notes_on_the_results": {"notes": ["Optical vibrations at Γ in cm⁻¹, each with the element that has the largest share of its kinetic energy: 138 (×3, 91% Fe), 161 (×3, 87% Fe), 180 (×2, 98% Fe), 200 (×3, 79% Fe), 272 (×2, 100% O), 276 (×3, 100% O), 290 (97% Fe), 326 (×3, 73% O), 329 (×3, 100% Fe), 356 (×3, 91% O), 407 (×3, 92% O), 428 (×2, 98% O), 544 (×3, 87% O), 558 (×3, 86% O), 607 (100% O), 618 (97% O).", "Each element's frequency in cm⁻¹, if one of its atoms moved in every primitive cell, all in step, with the other atoms held, as a root mean square over sites and directions: Fe 248 and O 415. The root mean square of all the frequencies at Γ, with the three acoustic ones as zero, is 353 cm⁻¹."]}, "run_times": {"this_calculation": ["VASP, optB86b-vdW forces in one displaced cell for Γ phonons, 4 runs (14 atoms, 9×9×9 k-mesh, spin-polarised): 11 to 35 min each on 16 vCPUs (AMD EPYC), summing to 89 min."]}}